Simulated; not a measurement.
{"formula": "HgTe", "space_group": "F-43m", "property": "relaxed structure and ground state", "method": {"name": "r²SCAN+D4", "program": "dft", "in_general": "The crystal is relaxed with density functional theory in a plane-wave PAW code, using r²SCAN+D4, with spin. That is r²SCAN, a meta-GGA functional, with the D4 correction for dispersion forces. DFT starts from a learned potential's guess (PET-MAD or PET-OMat) where that lies near the starting structure, and from the starting structure too where the guess goes far. A few collinear magnetic orders are tried wherever a moment survives, and the relaxation keeps the starting symmetry unless such an order lowers it. All this is at 0 K, for perfectly ordered crystals, without zero-point energy, spin–orbit coupling or a Hubbard U. D4 adds an attraction between pairs of atoms, whose strength goes by their elements, their numbers of neighbours and their estimated charges, and a term for triples. For many elements the pairs' strength can change abruptly with the number of neighbours, which put steps of up to 40 meV per atom in the energies of their measured crystals as we scaled the cells. Such steps turned up with Be, Na, Mg, K, Ca, Cr, Mn, Fe, Co, Ni, Rb, Sr, Tc, Ru, Pd, In, Sn, Cs, Ba, Eu, Re, Os, Tl and Pb, though seldom with some of them. Smaller ones, of up to about 7 meV per atom, also turned up with some of the other elements, most often Mo and W."}, "structure": {"cell": {"a": 6.543}, "sites": [["Hg", "4a", 0, 0, 0], ["Te", "4c", 0.25, 0.25, 0.25]], "relaxed_in": "r²SCAN+D4", "starting_structure": "a measured one from the Crystallography Open Database", "before_relaxation": {"space_group": "F-43m", "cell": {"a": 6.46}, "sites": [["Hg", "4a", 0, 0, 0], ["Te", "4c", 0.25, 0.25, 0.25]]}}, "values": {"volume_Å3_per_atom": 35.02, "density_g_per_cm3": 7.78, "formation_energy_eV_per_atom": -0.184, "band_gap_eV": 0.0, "magnetic_order": "none"}, "measured": ["Measured at an unlisted temperature: a = 6.460 Å (Delves and Lewis, Journal of Physics and Chemistry of Solids 24, 549, 1963; COD 1537778). The relaxed volume is 3.9% larger."], "notes_on_the_results": {"notes": ["Relaxed HgTe: space group F-43m, 2 atoms in the primitive cell, 35.02 Å³ per atom, 7.78 g/cm³", "Neighbours: Hg has 4 Te at 2.83 Å [HgTe₄ tetrahedron]. Te has 4 Hg at 2.83 Å.", "Formation energy: −0.184 eV per atom, from solid Hg (space group R-3m) and trigonal Te (space group P3_121).", "Magnetism: no moments. No lower state came from starting with parallel spins.", "Band gap (r²SCAN+D4): none, or under 0.05 eV, as the valence and conduction bands touch or nearly do. The density of states at the Fermi level, averaged over about 0.1 eV, is under 0.02 per eV per atom."]}, "run_times": {"this_calculation": ["r²SCAN+D4 single point, 4 runs (2 atoms): from 4 s (9×9×9 k-mesh, light settings) to 42 s (9×9×9 k-mesh, spin-polarised, light settings) on 4 vCPUs (Intel Xeon), summing to 67 s.", "r²SCAN+D4 relaxation, 2 runs (2 atoms): 21 s (11×11×11 k-mesh, 5 steps) and 71 s (15×15×15 k-mesh, 3 steps) on 4 vCPUs (Intel Xeon).", "r²SCAN+D4 single point with band energies, 3 runs (2 atoms, 9×9×9 k-mesh): from 5 s (bands at 108 k-points) to 37 s (bands at 332 k-points) on 4 vCPUs (Intel Xeon), summing to 49 s.", "Together these used 14 vCPU-minutes."]}}